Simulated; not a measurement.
{"formula": "Ba2FeSbS5", "space_group": "Pnma", "property": "a calculation that gave no result", "of": {"calculation": "the vibrations' shifts with pressure"}, "method": {"name": "the vibrations' shifts with pressure, for the crystal as relaxed in r²SCAN+rVV10", "program": "dft"}, "notes": ["The remaining notes are on the crystal's structure and ground state.", "Without a U, the gap in r²SCAN+rVV10 of a compound with moments on an open d shell can be several times too narrow.", "r²SCAN+rVV10 can choose the wrong magnetic order, or give one to a crystal that really has none."], "structure": {"cell": {"a": 12.097, "b": 8.847, "c": 8.906}, "sites": [["Ba", "8d", 0.1768, 0.0075, 0.12], ["Fe", "4c", 0.4051, 0.25, 0.3282], ["Sb", "4c", 0.4781, 0.25, 0.9792], ["S", "4c", 0.0063, 0.25, 0.9665], ["S", "4c", 0.2256, 0.25, 0.3841], ["S", "4c", 0.2893, 0.25, 0.8815], ["S", "8d", 0.0543, 0.5489, 0.678]], "relaxed_in": "r²SCAN+rVV10", "starting_structure": "a measured one from the Crystallography Open Database"}, "ground_state": {"method": "r²SCAN+rVV10", "program": "dft", "energy_above_hull_meV_per_atom": 0, "magnetic_order": "antiferromagnetic"}, "notes_on_the_results": {"notes": ["It was stopped before it finished."]}, "run_times": {"this_calculation": ["r²SCAN+rVV10 relaxation in a fixed cell, 9 runs (72 atoms, 24 k-points, spin-polarised): from 1.7 min (1 step) to 4.7 min (4 steps) on 16 vCPUs (AMD EPYC), summing to 33 min.", "r²SCAN+rVV10 finite-difference Γ-point phonons with their ground state (72 atoms, 18 k-points, spin-polarised): 2.8 h on 16 vCPUs (AMD EPYC).", "r²SCAN+rVV10 finite-difference Γ-point phonons with their ground state, unfinished (72 atoms, 18 k-points, spin-polarised): 20 h on 16 vCPUs (AMD EPYC).", "Together these used 374 vCPU-hours."]}}